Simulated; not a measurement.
{"formula": "SrBiOsO6", "space_group": "P-31c", "property": "Bader charges", "method": {"name": "r²SCAN, with Bader's analysis of the density", "program": "our DFT code", "known_error": "In our tests on over 100 crystals, our DFT code's and VASP's mean charges of an element differed by 0.01 e in the median, and by about 0.3 e at most, in perchlorates, where our DFT code's match a calculation with all the electrons."}, "notes": ["A Bader charge is not an oxidation state: in a salt it's usually smaller, and in an alloy it also counts how the atoms share the space.", "Our own script averages the atoms' charges, and gives any maximum of the density on a bond between two like atoms of a non-metal or metalloid to those atoms.", "Electrons between the atoms, as in an electride, count as an atom's unless the density has a maximum there.", "The values leave out spin–orbit coupling.", "The remaining notes are on the crystal's structure and ground state.", "Without a U, r²SCAN can turn an insulating oxide or halide with moments into a metal.", "The magnetic orders were compared without spin–orbit coupling, which is strong on Os, and can change which is lowest.", "r²SCAN can give a metal moments that are too large, or that the real one lacks, and can choose the wrong order."], "caution": "The crystal's structure or ground state is in some doubt; see the notes after the results.", "structure": {"cell": {"a": 5.592, "c": 10.158}, "sites": [["Sr", "2b", 0, 0, 0], ["Bi", "2c", "1/3", "2/3", 0.25], ["Os", "2d", "2/3", "1/3", 0.25], ["O", "12i", 0.0486, 0.3899, 0.6447]], "relaxed_in": "r²SCAN", "starting_structure": "a calculated one from the Alexandria database"}, "values": {"mean_charges_e": {"Sr": 1.7, "Bi": 2.14, "Os": 2.65, "O": -1.08}, "mean_basin_volumes_Å3": {"Sr": 17.8, "Bi": 17.1, "Os": 9.8, "O": 15.5}}, "ground_state": {"method": "r²SCAN", "program": "our DFT code", "energy_above_hull_meV_per_atom": 24, "magnetic_order": "ferromagnetic", "kind_of_order_is_decided_in_this_method": false}, "notes_on_the_results": {"notes": ["The remaining notes are on the crystal's structure and ground state.", "The magnetic order is undecided, since the lowest states are too close to rank with confidence.", "The Os ions lie on a symmetry axis and, by a rough count from the net moment, may have their d level partly filled. Uniform strains that split it led to no clearly lower state, but no run started from a Jahn–Teller distortion that alternates from ion to ion. So r²SCAN could have missed a gap that needs such a distortion, or an order of the orbitals or charges."]}, "run_times": {"this_property": ["Our DFT code, r²SCAN single point with Bader charges (18 atoms, 384 k-points, spin-polarised): 28 s on 16 vCPUs (AMD EPYC)."]}}